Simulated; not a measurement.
{"formula": "LaPt", "space_group": "Cmcm", "property": "a structure, formation energy and energy above competing phases from up to four learned potentials", "method": {"name": "a look by learned potentials, starting from the crystal as relaxed in r²SCAN", "program": "UPET 0.3.1; MACE 0.3.16; ASE 3.30", "run_in": "the learned potential PET-MAD", "as_run": ["Learned potentials relaxed the crystal again, with its symmetry kept, so the structure and all values here come from their relaxations and not from DFT's. They give no moments and no gap. This is PET-MAD's structure."], "in_general": "Up to four learned potentials, and not DFT, relax the crystal, its elements and its likeliest competing phases: PET-MAD 1.6 and PET-OMATPES, which learned r²SCAN, and PET-OMat and MACE-MPA-0, which learned PBE. The first that suits it gives the values. None has dispersion or tells magnetic orders apart. For nine in ten dense, nonmagnetic crystals, volume was within 1% of r²SCAN's, and energy above competing phases within 25 meV per atom. ASE relaxes each structure, and our own scripts compare their energies. A gas is taken as a solid, with a fixed correction to r²SCAN's gas in the potentials that learned that functional."}, "notes": ["potential | learned from | space group | volume (Å³ per atom) | formation energy (eV per atom) | height above the lowest mixture (meV per atom) | height above the formula's lowest other listed structure (meV per atom)", "Fixed settings of the potentials' relaxations of a crystal and its competing phases, unless a run says otherwise: BFGS moves the atoms and the cell together, in steps of up to 0.15 Å, until the forces are under 0.003 eV/Å or ten energies in a row lie within 0.04 meV per atom. It stops after 300 steps, or fewer in a cell of over 20 atoms, and has then settled only if its energy moved by under 2 meV per atom in the last fifth of those steps."], "structure": {"cell": {"a": 3.987, "b": 11.176, "c": 4.541}, "sites": [["La", "4c", 0, 0.1352, 0.25], ["Pt", "4c", 0, 0.4081, 0.25]], "relaxed_in": "r²SCAN", "starting_structure": "a calculated one from the Materials Project"}, "values": {"volume_in_a_learned_potential_at_its_own_relaxed_structure_in_Å³_per_atom": 25.09, "formation_energy_in_a_learned_potential_at_its_own_relaxed_structures_in_eV_per_atom": -1.276, "energy_above_competing_phases_in_a_learned_potential_at_its_own_relaxed_structures_in_meV_per_atom": -77}, "notes_on_the_results": {"notes": ["Learned potentials relaxed the crystal again, with its symmetry kept, so the structure and all values here come from their relaxations and not from DFT's. They give no moments and no gap. This is PET-MAD's structure.", "Relaxed LaPt: space group Cmcm, 4 atoms in the primitive cell, 25.09 Å³ per atom, 11.05 g/cm³", "{\"group\": \"Cmcm\", \"cell\": {\"a\": 3.997, \"b\": 11.056, \"c\": 4.542}, \"sites\": [[\"La\", \"4c\", 0, 0.1343, 0.25], [\"Pt\", \"4c\", 0, 0.4098, 0.25]]}", "Neighbours: La has 7 Pt (1 at 3.05, 4 at 3.06 and 2 at 3.19 Å) and 8 La (2 at 3.74, 4 at 3.96 and 2 at 4.00 Å). Pt has 2 Pt at 3.02 Å and 7 La (1 at 3.05, 4 at 3.06 and 2 at 3.19 Å).", "PET-MAD | r²SCAN | Cmcm | 25.09 | −1.276 | −77 | −11", "PET-OMATPES | r²SCAN | Cmcm | 25.29 | −1.299 | −65 | −8", "PET-OMat | PBE | Cmcm | 25.51 | −1.180 | −69 | −8", "MACE-MPA-0 | PBE | Cmcm | 25.59 | −1.204 | −75 | −14", "Each potential's energies are on its own scale. It relaxed the elements too, and the listed phases that were likeliest to compete: 6 compounds of other formulas and one other structure of this formula. In PET-MAD the energy above these competing phases is −77 meV per atom, which is the height above the mixture.", "In each potential, the lowest mixture is 50% La₅Pt₆ (from Alexandria, space group Cmmm) and 50% La₆Pt₅ (from Alexandria, space group C2/m), by atoms. In each potential, the formula's lowest other listed structure is LaPt (structure by analogy, space group Pnma).", "Relaxing the crystal took 18 steps in PET-MAD, 19 steps in PET-OMATPES (from PET-MAD's result), 13 steps in PET-OMat and 10 steps in MACE-MPA-0."]}, "run_times": {"this_calculation": ["The learned potentials MACE-MPA-0, PET-MAD, PET-OMat and PET-OMATPES, relaxation in each, 12 runs: from 16 s to 41 s (both of those: 4 atoms) on 4 vCPUs, summing to 5.9 min."]}}